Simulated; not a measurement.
{"material": "amorphous Ga₀.₉Sc₀.₁O₀.₉₁N₀.₃₉ on 4H-SiC", "family": "amorphous insulators on GaN and silicon carbide", "design": {"channel": "4H-SiC", "host": "Ga", "guest": "Sc", "share": 0.1, "nitrogen": 0.3}, "what": "band alignment of amorphous Ga₀.₉Sc₀.₁O₀.₉₁N₀.₃₉ on 4H-SiC(0001)", "method": "The line-up is the mean of 10 stacks in r²SCAN, and the insulator's edges are the median of 6 vibrating cells in dielectric-dependent PBE0. All were quenched with the learned potential PET-MAD. The channel's edges are HSE06's, with spin–orbit coupling. The code is our DFT code, but for the channel's lattice and spin–orbit shift and the permittivity, which are VASP's. The interfaces are abrupt, with no interlayer. A stack has a gap if r²SCAN gives it over 0.3 eV at its one k-point. The others are averaged in, and the barriers are unsound if they are the majority. The optical permittivity is from r²SCAN in VASP.", "check_against_measurements": {"summary": "Barriers for holes were compared with 18 photoemission values from three groups, mostly of simple oxides on GaN. A change of insulator within one group's values was 0.63 eV off, against 1.03 eV for predicting no change, but among the metal oxides alone it was hardly better than predicting no change. Barriers for electrons failed the same check (1.6 eV off, no better than no change), and oxynitrides, the interface's own dipole and the other properties are unchecked.", "properties": {"barrier for holes": {"bar": "missed, with an error in a change of 0.63 eV, where 0.5 was allowed and predicting no change gives 1.03", "least_change_taken_as_resolved": "0.65 eV"}}, "failed": {"barrier for electrons": "an error in a change of 1.63 eV, against a bar of 0.50 and 1.60 for predicting no change"}}, "known_limit": "Against 12 measured cases on GaN and SiC, ten of this method's conduction edges were within about 0.8 eV, as often high as low. MgO's was about 3 eV too low, and that of an oxide of Al and Ti 1.5 eV too high. So a change in the barrier for electrons between insulators was no better than predicting none.", "caveats": ["By our own rule, a cell is partly crystallised if its cations' strongest Bragg peak is over half a perfect crystal's. Glassy ones have 0.15 to 0.4 of it, and some lie between.", "The hybrid's gaps of these glasses can miss those of real films by about 2 eV either way. Silica's is 9.9 eV against a measured 8.9 (Afanas'ev and Stesmans, 2000), and MgO's barriers on GaN are 2.3 eV for holes and 0.1 for electrons, against a measured 1.2 and 2.8 (Supardan and colleagues, 2019)."], "percent_of_stacks_with_a_gap": 100.0, "channel_gap_ev": 3.137, "values": {"electron_barrier_ev": -1.095, "hole_barrier_ev": 1.534, "insulator_gap_ev": 3.576, "density_g_cm3": 4.94, "optical_permittivity": 4.11}, "standard_errors_of_sampling": {"electron_barrier_ev": 0.094, "hole_barrier_ev": 0.108, "insulator_gap_ev": 0.07, "density_g_cm3": 0.038, "optical_permittivity": 0.036}, "partly_crystallised_but_counted_with_the_rest": {"stacks": "1 of 10", "cells_of_the_glass": "0 of 6"}, "definitions": "The barrier for holes is the channel's valence edge less the insulator's, and that for electrons is the insulator's conduction edge less the channel's. By our own rule, the glass's valence edge passes over one filled level for every 20 anions, which in oxides usually puts it 0.2 to 0.7 eV under the highest, and with nitrogen can put it further. Its conduction edge passes over up to as many empty levels that are spread over fewer than ten atoms.", "run_times": ["r²SCAN and HSE06 on the channel's crystal in our DFT code (8 atoms): 8 s on 16 vCPUs (Intel Xeon).", "melt, quench and vibrations of the glass with PET-MAD, 6 runs (129 atoms): 952 to 2,418 s each on 4 vCPUs (AMD EPYC, Intel Xeon).", "r²SCAN relaxation of the glass in our DFT code, 6 runs (129 atoms): 241 to 746 s each on 16 vCPUs (AMD EPYC, Intel Xeon).", "levels of the glass in our DFT code, once with HSE06 and twice with dielectric-dependent PBE0, 6 runs (129 atoms): 669 to 1,073 s each on 16 vCPUs (AMD EPYC, Intel Xeon).", "melt and quench of the insulator on the channel with PET-MAD, 10 runs (296 atoms): 931 to 2,031 s each on 16 vCPUs (AMD EPYC, Intel Xeon).", "r²SCAN relaxation of the stack in our DFT code, 10 runs (392 atoms): 174 to 614 s each on 16 vCPUs (AMD EPYC, Intel Xeon)."]}